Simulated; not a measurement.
{"what": "The passage of one Br atom through monolayer h-BN with a six-atom hole (one ring).", "series": ["Non-metal atoms through monolayer h-BN with a six-atom hole (one ring) (the atom changes)", "Br atoms through openings in monolayer h-BN (the opening changes)", "Br atoms through sheets with a six-atom hole (one ring) (the sheet changes)"], "method": "Plane-wave PAW DFT in VASP 6.6.1, with Gaussian smearing of 0.01 eV, and a correction of the energy for the cell's dipole. Structures, and every value that names no other method, are from r²SCAN+rVV10 on Γ alone, at its own lattice constant. Structures, paths and vibrations are on quicker settings (450 eV, coarser grids and softer datasets), and the values under energies are single points at 500 eV. At each minimum and top the next lower total moment was tried too. So was the next higher, if the free guest and the empty sheet have that much, if moments were opposed, or if the gap for turning a spin was under 1.2 eV. Where a low-lying state had two or more unpaired electrons on separate atoms, one start with those opposed was tried as well. The values of HSE06+D3(BJ), rev-vdW-DF2, RPBE+D3(0) are single points at those structures, from r²SCAN+rVV10's lowest spin state and any of another total within 0.4 eV, and not their own minima or saddles. D3 is added by the library dftd3, with no three-body term. The periodic cell is neutral, with one guest, and the sheet free-standing, with no substrate or field. Spin is collinear, with no spin–orbit coupling. Energies are static, with no zero-point or thermal terms, except where they say so.", "search": "The learned potential PET-MAD-S 1.6 proposed the structures: it dropped the atom on up to ten spots of each face (or of one, where they're alike) and put it at 16 random places in the sheet, all within 3.5 Å of the defect's middle. The minima and tops given here were then relaxed in r²SCAN+rVV10, with every atom free and the cell fixed, by our own optimiser. A hop's images were roughly relaxed across it, each with a spring to its proposed place, and its saddle was then converged with no spring. A saddle's order was tested only in the guest's own vibrations. The atom was also dropped into the widest channel in r²SCAN+rVV10 itself, and straight over the potential's best landing if that lay within the sheet and no other drop had reached it. The path is the lowest over all those hops, which may be joined through copies by symmetry. Hops that looked far lower than the highest weren't climbed. No path was tried on which the atom stays behind in place of one of the sheet's, or carries one away, so a lower route may exist.", "lab_check": "This kind missed its only measured barrier: r²SCAN+rVV10 gives 4.2 eV for H through flat graphene, four times the 1.0 eV that one lab infers for it (Sun et al., arXiv:1912.09220), perhaps of another process. H's binding to graphene is within 3% of a value inferred from its lifetime on graphite, and Si's bond in graphene's vacancy within 4% of its imaged length. Six of seven observed sites or moments are right. The exception is H on h-BN, which is seen on B in a thin film, and here rests unbonded. Nothing is checked for the chalcogenides, or for a barrier at a defect.", "known_errors": "The search can miss a lower path or minimum. Two random cases that were searched again, harder and from another seed, gave the same within 1 meV, which is too few to say how often. The cell's size is still untested for atoms. The other functionals are at the main one's lattice constant, so part of their spread is strain. In graphene and h-BN, RPBE gains about 0.8 eV for each Å by which the sheet's bonds lengthen in all, which can be most of a low barrier, and rev-vdW-DF2 a third of that. ", "definitions": "A minimum counts if the guest has pulled none of the sheet's atoms from its place and lies within 4.3 Å of the defect's axis, or else only where no other was found. A landing is the lowest such one that an atom dropped from that side relaxed into, which can lie within the sheet, or any lower one on the paths at over 0.5 Å from the middle on that side, if the way from there has the same top. A barrier is the path's top over that landing, so it leaves out the energy to get away again afterwards. The binding energy is the free atom's and the empty sheet's, less that of the deepest minimum that counts, which needn't lie on the path. A height is over the sheet's middle plane, as that lies about the atom. ", "empty_sheet": {"cell": "B33N33", "lattice_constant_A": 2.498, "faces_are_alike": true, "widest_straight_channel_radius_to_the_nuclei_A": 2.83, "buckling_A": 0.04, "cell_moment_muB": 0, "gap_between_the_cells_levels_at_Γ_eV": {"r²SCAN+rVV10": 3.07, "HSE06+D3(BJ)": 3.99}, "about": "It was relaxed from the lowest form that an earlier search, in our DFT code, had found from starts near the plain cut. One whose atoms have hopped to other sites could be lower.", "largest_move_as_the_opening_relaxed_A": 0.34}, "free_atom_moment_muB": {"r²SCAN+rVV10": 1.0, "HSE06+D3(BJ)": 1.0, "rev-vdW-DF2": 1.0, "RPBE+D3(0)": 1.0}, "outcome": "From above the atom relaxes as far as it does from below, so no barrier was found on the way in. What holds it back is the depth of its minimum. In r²SCAN+rVV10 the opening holds the atom 2.9 eV more tightly than the perfect sheet's face does, so getting away costs more than passing.", "energies": {"barrier_from_above_eV": {"r²SCAN+rVV10": 0.0}, "binding_energy_eV": {"r²SCAN+rVV10": 3.47, "HSE06+D3(BJ)": 3.37, "rev-vdW-DF2": 3.53, "RPBE+D3(0)": 3.23}, "deepest_minimum_over_half_a_molecule_of_Br₂_eV": {"r²SCAN+rVV10": -2.32, "HSE06+D3(BJ)": -2.22, "rev-vdW-DF2": -2.29, "RPBE+D3(0)": -2.11}, "deepest_minimum_over_an_adatom_on_the_perfect_sheet_eV": {"r²SCAN+rVV10": -2.95, "HSE06+D3(BJ)": -2.94, "rev-vdW-DF2": -2.94, "RPBE+D3(0)": -2.75}}, "agreement": {"binding_energy": "The 4 functionals span 0.30 eV (9% of r²SCAN+rVV10's value), and agree on the sign."}, "landing_from_above": {"height_A": 0.01, "nearest_neighbours_A": {"B": [1.99]}, "moment_in_the_guest's_paw_sphere_muB": 0.3, "guest_bader_charge_e": -0.34, "largest_move_of_a_sheet_atom_A": 0.3, "cell_moment_muB": {"r²SCAN+rVV10": 1.0, "HSE06+D3(BJ)": 1.0, "rev-vdW-DF2": 1.0, "RPBE+D3(0)": 1.0}, "gap_between_the_cells_levels_at_Γ_eV": {"r²SCAN+rVV10": 1.21, "HSE06+D3(BJ)": 2.08}}, "held_in_the_widest_channel": {"about": "In r²SCAN+rVV10 on the quicker settings, with the atom held at the height at which that is narrowest, and all else roughly relaxed on a spring. It needn't be a minimum or a saddle.", "over_the_free_atom_eV": -2.41}, "structures": {"about": "Cartesian positions in Å, from r²SCAN+rVV10, of the guest and then of 24 of the sheet's atoms about its way.", "cell": [[14.99, 0.0, 0.0], [-7.495, 12.982, 0.0], [0.0, 0.0, 14.0]], "empty": ["B -1.15 3.59 0.01", "N 0.00 2.83 0.00", "N -1.24 5.05 0.01", "B 2.53 -2.79 0.01", "N 2.45 -1.42 0.00", "B 2.79 1.61 -0.01", "N 3.76 0.70 -0.01", "B 1.15 3.59 -0.01", "N 2.48 2.91 -0.02", "N 1.24 5.05 -0.01", "B 3.68 -0.80 0.00", "N -3.75 -3.60 -0.01", "N -5.00 -1.45 -0.01", "B -5.03 1.44 0.01", "N -3.76 0.70 0.01", "B -2.53 -2.79 -0.01", "N -1.28 -3.61 0.00", "B -3.68 -0.80 0.00", "N -2.45 -1.42 0.00", "B -2.79 1.61 0.01", "B -3.76 3.64 0.02", "N -2.48 2.91 0.02", "B 0.00 -3.22 0.00", "N 1.28 -3.61 0.01"], "landing_from_above": ["Br -0.81 0.46 0.00", "B -1.22 3.60 0.03", "N -0.01 2.93 0.05", "N -1.26 5.06 0.03", "B 2.53 -2.79 0.00", "N 2.44 -1.41 0.01", "B 2.80 1.62 0.04", "N 3.77 0.70 0.03", "B 1.17 3.62 0.04", "N 2.48 2.91 0.04", "N 1.24 5.07 0.02", "B 3.68 -0.80 0.02", "N -3.77 -3.61 -0.04", "N -5.01 -1.44 -0.04", "B -4.99 1.44 -0.01", "N -3.74 0.72 -0.02", "B -2.55 -2.82 -0.06", "N -1.28 -3.60 -0.05", "B -3.73 -0.74 -0.05", "N -2.54 -1.45 -0.07", "B -2.52 1.46 0.00", "B -3.74 3.60 0.01", "N -2.49 2.88 0.01", "B 0.00 -3.24 -0.03", "N 1.28 -3.61 -0.02"]}, "run_times": ["r²SCAN+rVV10 relaxations of the perfect sheet's unit in VASP, at eight lattice constants (2 atoms): 412 s on 8 vCPUs (AMD EPYC).", "r²SCAN+rVV10 relaxation in VASP, with any trials of other spin states, 7 runs (66 to 67 atoms): 265 to 6,274 s each on 16 vCPUs (AMD EPYC, Intel Xeon).", "a search for resting places and paths, by the learned potential PET-MAD-S 1.6 (67 atoms): 150 s on 8 vCPUs (AMD EPYC).", "r²SCAN+rVV10 relaxation of one image across its path, in VASP (67 atoms): 2,723 s on 16 vCPUs (Intel Xeon).", "single points in VASP, with any trials of other spin states, by r²SCAN+rVV10, rev-vdW-DF2, RPBE+D3(0), 2 runs (66 to 67 atoms): 318 to 1,503 s each on 16 vCPUs (AMD EPYC).", "single points in VASP, with any trials of other spin states, by r²SCAN+rVV10, HSE06+D3(BJ), 2 runs (66 to 67 atoms): 287 to 509 s each on 32 vCPUs (AMD EPYC, Intel Xeon).", "single points in VASP, with any trials of other spin states, by r²SCAN+rVV10, rev-vdW-DF2, RPBE+D3(0), 2 runs (1 to 2 atoms): 210 to 493 s each on 8 vCPUs (AMD EPYC).", "single points in VASP, with any trials of other spin states, by r²SCAN+rVV10, HSE06+D3(BJ), 2 runs (1 to 2 atoms): 146 to 341 s each on 8 vCPUs (AMD EPYC).", "single points in VASP, with any trials of other spin states, by r²SCAN+rVV10 (1 atoms): 458 s on 8 vCPUs (AMD EPYC).", "r²SCAN+rVV10 relaxation in VASP, with any trials of other spin states (2 atoms): 178 s on 8 vCPUs (AMD EPYC)."]}